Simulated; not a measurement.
{"formula": "Ni12ZnAs3", "space_group": "P4/mmm", "property": "orbital make-up of the electronic states", "method": {"name": "r²SCAN, with Löwdin's projections of the states", "program": "our DFT code", "known_error": "In our tests on 61 crystals, our DFT code and VASP agreed within 0.05 eV on a centre and 1 point on a share nine times in ten, but another choice of orbitals often changes a share by 10 to 60% of itself, and typically moves a centre by 0.1 eV, or by 0.3 for an early metal's d and 0.7 for a metal's p."}, "notes": ["Our DFT code projects the states on free atoms' orbitals, made orthogonal by Löwdin's method, and our own script averages over energy, so counts and shares are approximate.", "A shell's centre is the mean energy of the middle 80% of its filled states, over all its element's atoms, and its marks are the means around their 10% and 90% points. Its count includes its share of the bonds, so a formally empty shell has one too.", "In our tests against measurement (in arXiv:1505.05245 and arXiv:2007.11150), r²SCAN put the d states of Zn and Cd 1.6 to 3.2 eV too high.", "Energies are from the Fermi level, and states are counted down to −12 eV, or −17 for Zn 3d, As 4s and As 4p. A shell may have gaps between its marks, so its centre is a mean and needn't be a level. Weight in a distant band can pull a mark far out, and the centre too.", "Densities of states are of both spins, and are converged to about 5%, except beside narrow peaks and in dips. Those at the Fermi level are averaged over about 0.1 eV, so beside a steep edge they take in its tail.", "The rest of the states lies in shells that aren't named, such as most elements' outer s, or in no orbital, as between the atoms. Most metals' empty p shells aren't projected on, so their neighbours' counts and shares take in part of that weight."], "caution": "The crystal's structure or ground state is in some doubt; see the notes after the results.", "structure": {"cell": {"a": 3.542, "c": 14.206}, "sites": [["Ni", "1a", 0, 0, 0], ["Ni", "1b", 0, 0, 0.5], ["Ni", "2g", 0, 0, 0.253], ["Ni", "4i", 0, 0.5, 0.1254], ["Ni", "4i", 0, 0.5, 0.3754], ["Zn", "1c", 0.5, 0.5, 0], ["As", "1d", 0.5, 0.5, 0.5], ["As", "2h", 0.5, 0.5, 0.2434]], "relaxed_in": "r²SCAN", "starting_structure": "a calculated one from the Alexandria database"}, "values": {"filled_shells": {"Ni 3d": {"electrons_per_atom": 8.9, "centre_eV": -2.14, "lower_mark_eV": -4.1, "upper_mark_eV": -0.8}, "Zn 3d": {"electrons_per_atom": 10.0, "centre_eV": -7.37, "lower_mark_eV": -7.6, "upper_mark_eV": -6.6}, "As 4s": {"electrons_per_atom": 1.7, "centre_eV": -12.81, "lower_mark_eV": -14.2, "upper_mark_eV": -5.2}, "As 4p": {"electrons_per_atom": 3.7, "centre_eV": -5.96, "lower_mark_eV": -8.0, "upper_mark_eV": -3.0}}, "states_at_the_fermi_level_per_eV_per_atom": 0.64, "mean_states_per_eV_per_atom_in_ranges_from_the_fermi_level": {"−1.5 to 0 eV": 1.68, "−0.3 to 0 eV": 0.43, "0 to 0.3 eV": 0.94, "0 to 1.5 eV": 0.53}, "shares_at_the_fermi_level_percent": {"Ni 3d": 86, "As 4p": 9, "As 4s": 1, "the rest": 4}, "states_at_the_fermi_level_per_eV_per_atom_of_its_element": {"Ni 3d": 0.73, "Zn 3d": 0.005, "As 4s": 0.031, "As 4p": 0.31}}, "ground_state": {"method": "r²SCAN", "program": "our DFT code", "energy_above_hull_meV_per_atom": 38, "magnetic_order": "antiferromagnetic", "kind_of_order_is_decided_in_this_method": false}, "notes_on_the_results": {"notes": ["Within 1.5 eV of the Fermi level the density of states, per eV and atom and averaged over about 0.1 eV, is highest (3.41) at −1.45 eV. It stays above half of that from −1.83 to −0.88 eV, which reaches beyond those 1.5 eV. Within 1.5 eV of the Fermi level it is lowest (0.27) at the upper end of that range.", "The remaining notes are on the crystal's structure and ground state.", "The magnetic order is undecided, since the lowest states are too close to rank with confidence. DFT often gives a metal weak moments that the real one lacks, so this one's may not be real."]}, "run_times": {"this_property": ["Our DFT code, r²SCAN single point with density of states (32 atoms, 300 k-points, 1,083-point k-mesh for the density of states, spin-polarised): 4.3 min on 16 vCPUs (AMD EPYC)."]}}